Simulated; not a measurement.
{"material": "amorphous La₀.₉Al₀.₁O₁.₅ on GaN", "family": "amorphous insulators on GaN and silicon carbide", "design": {"channel": "GaN", "host": "La", "guest": "Al", "share": 0.1, "nitrogen": 0}, "what": "one periodic stack of amorphous La₀.₉Al₀.₁O₁.₅ and GaN(0001), with two interfaces", "formula": "Al4Ga120La36H18N120O69", "method": "Quenched from the melt with the learned potential PET-MAD, and partly relaxed in r²SCAN with the channel's inner planes held. The barriers use this stack's line-up, HSE06 edges for the channel, and dielectric-dependent PBE0 edges for the vibrating glass. The channel is two mirrored halves, whose backs are capped with hydrogen and face each other across a gap.", "check_against_measurements": {"summary": "Barriers for holes were compared with 18 photoemission values from three groups, mostly of simple oxides on GaN. A change of insulator within one group's values was 0.63 eV off, against 1.03 eV for predicting no change, but among the metal oxides alone it was hardly better than predicting no change. Barriers for electrons failed the same check (1.6 eV off, no better than no change), and oxynitrides, the interface's own dipole and the other properties are unchecked.", "properties": {"barrier for holes": {"bar": "missed, with an error in a change of 0.63 eV, where 0.5 was allowed and predicting no change gives 1.03", "least_change_taken_as_resolved": "0.65 eV"}}, "failed": {"barrier for electrons": "an error in a change of 1.63 eV, against a bar of 0.50 and 1.60 for predicting no change"}}, "known_limit": "Against 12 measured cases on GaN and SiC, ten of this method's conduction edges were within about 0.8 eV, as often high as low. MgO's was about 3 eV too low, and that of an oxide of Al and Ti 1.5 eV too high. So a change in the barrier for electrons between insulators was no better than predicting none.", "caveats": ["By our own rule, a cell is partly crystallised if its cations' strongest Bragg peak is over half a perfect crystal's. Glassy ones have 0.15 to 0.4 of it, and some lie between.", "The hybrid's gaps of these glasses can miss those of real films by about 2 eV either way. Silica's is 9.9 eV against a measured 8.9 (Afanas'ev and Stesmans, 2000), and MgO's barriers on GaN are 2.3 eV for holes and 0.1 for electrons, against a measured 1.2 and 2.8 (Supardan and colleagues, 2019)."], "against_photoemission": "This very pair wasn't compared. In the check's La₂O₃ on GaN, the barrier for holes is 0.97 eV below one group's measured value. This design may miss by another amount.", "quench_ps": 13.8, "partly_crystallised": false, "strongest_bragg_peak_of_the_cations": 0.364, "barriers_ev": {"electrons": 1.286, "holes": 0.841}, "r2scan_gap_at_one_k_point_ev": 2.404, "largest_force_left_ev_angstrom": 0.08, "structure_from_learned_potential": {"lattice_angstrom": [[9.567, 5.524, 0.0], [-9.567, 5.524, 0.0], [0.0, 0.0, 49.024]], "sites_fractional": [["Ga", 0.9961, 0.4979, 0.574], ["Ga", 0.1606, 0.8275, 0.57], ["Ga", 0.9983, 0.999, 0.5647], ["Ga", 0.1711, 0.3326, 0.5744], ["Ga", 0.3317, 0.6723, 0.5735], ["Ga", 0.3305, 0.155, 0.5722], ["Ga", 0.499, 0.5034, 0.5708], ["Ga", 0.6668, 0.8313, 0.5695], ["Ga", 0.5088, 0.0021, 0.5702], ["Ga", 0.6609, 0.334, 0.5756], ["Ga", 0.8294, 0.667, 0.5728], ["Ga", 0.8336, 0.1683, 0.5756], ["N", 0.1613, 0.6612, 0.5588], ["N", 0.3347, 0.9929, 0.5587], ["N", 0.1681, 0.1654, 0.5595], ["N", 0.3303, 0.5029, 0.5598], ["N", 0.4997, 0.8314, 0.5582], ["N", 0.4938, 0.3297, 0.5601], ["N", 0.6666, 0.666, 0.5577], ["N", 0.8338, 0.0048, 0.5588], ["N", 0.6722, 0.1738, 0.5598], ["N", 0.8292, 0.4988, 0.5606], ["N", 0.996, 0.8316, 0.5578], ["N", 0.0013, 0.3308, 0.5616], ["Ga", 0.166, 0.6647, 0.5193], ["Ga", 0.3338, 0.9992, 0.5189], ["Ga", 0.1691, 0.1691, 0.5187], ["Ga", 0.3327, 0.5009, 0.5198], ["Ga", 0.4987, 0.8322, 0.5188], ["Ga", 0.5003, 0.333, 0.5199], ["Ga", 0.667, 0.6662, 0.5185], ["Ga", 0.8318, 0.0016, 0.5184], ["Ga", 0.6684, 0.169, 0.5198], ["Ga", 0.8326, 0.4992, 0.5203], ["Ga", 0.999, 0.8312, 0.5179], ["Ga", 0.0001, 0.3329, 0.5207], ["N", 0.0, 0.5, 0.5063], ["N", 0.1667, 0.8333, 0.5063], ["N", 0.0, 0.0, 0.5063], ["N", 0.1667, 0.3333, 0.5063], ["N", 0.3333, 0.6667, 0.5063], ["N", 0.3333, 0.1667, 0.5063], ["N", 0.5, 0.5, 0.5063], ["N", 0.6667, 0.8333, 0.5063], ["N", 0.5, 0.0, 0.5063], ["N", 0.6667, 0.3333, 0.5063], ["N", 0.8333, 0.6667, 0.5063], ["N", 0.8333, 0.1667, 0.5063], ["Ga", 0.0, 0.5, 0.4664], ["Ga", 0.1667, 0.8333, 0.4664], ["Ga", 0.0, 0.0, 0.4664], ["Ga", 0.1667, 0.3333, 0.4664], ["Ga", 0.3333, 0.6667, 0.4664], ["Ga", 0.3333, 0.1667, 0.4664], ["Ga", 0.5, 0.5, 0.4664], ["Ga", 0.6667, 0.8333, 0.4664], ["Ga", 0.5, 0.0, 0.4664], ["Ga", 0.6667, 0.3333, 0.4664], ["Ga", 0.8333, 0.6667, 0.4664], ["Ga", 0.8333, 0.1667, 0.4664], ["N", 0.1667, 0.6667, 0.4533], ["N", 0.3333, 1.0, 0.4533], ["N", 0.1667, 0.1667, 0.4533], ["N", 0.3333, 0.5, 0.4533], ["N", 0.5, 0.8333, 0.4533], ["N", 0.5, 0.3333, 0.4533], ["N", 0.6667, 0.6667, 0.4533], ["N", 0.8333, 1.0, 0.4533], ["N", 0.6667, 0.1667, 0.4533], ["N", 0.8333, 0.5, 0.4533], ["N", 0.0, 0.8333, 0.4533], ["N", 1.0, 0.3333, 0.4533], ["Ga", 0.1667, 0.6667, 0.4134], ["Ga", 0.3333, 1.0, 0.4134], ["Ga", 0.1667, 0.1667, 0.4134], ["Ga", 0.3333, 0.5, 0.4134], ["Ga", 0.5, 0.8333, 0.4134], ["Ga", 0.5, 0.3333, 0.4134], ["Ga", 0.6667, 0.6667, 0.4134], ["Ga", 0.8333, 1.0, 0.4134], ["Ga", 0.6667, 0.1667, 0.4134], ["Ga", 0.8333, 0.5, 0.4134], ["Ga", 0.0, 0.8333, 0.4134], ["Ga", 1.0, 0.3333, 0.4134], ["N", 0.0, 0.5, 0.4003], ["N", 0.1667, 0.8333, 0.4003], ["N", 0.0, 0.0, 0.4003], ["N", 0.1667, 0.3333, 0.4003], ["N", 0.3333, 0.6667, 0.4003], ["N", 0.3333, 0.1667, 0.4003], ["N", 0.5, 0.5, 0.4003], ["N", 0.6667, 0.8333, 0.4003], ["N", 0.5, 0.0, 0.4003], ["N", 0.6667, 0.3333, 0.4003], ["N", 0.8333, 0.6667, 0.4003], ["N", 0.8333, 0.1667, 0.4003], ["Ga", 0.0, 0.5, 0.3604], ["Ga", 0.1667, 0.8333, 0.3604], ["Ga", 0.0, 0.0, 0.3604], ["Ga", 0.1667, 0.3333, 0.3604], ["Ga", 0.3333, 0.6667, 0.3604], ["Ga", 0.3333, 0.1667, 0.3604], ["Ga", 0.5, 0.5, 0.3604], ["Ga", 0.6667, 0.8333, 0.3604], ["Ga", 0.5, 0.0, 0.3604], ["Ga", 0.6667, 0.3333, 0.3604], ["Ga", 0.8333, 0.6667, 0.3604], ["Ga", 0.8333, 0.1667, 0.3604], ["N", 0.1667, 0.6667, 0.3474], ["N", 0.3333, 1.0, 0.3474], ["N", 0.1667, 0.1667, 0.3474], ["N", 0.3333, 0.5, 0.3474], ["N", 0.5, 0.8333, 0.3474], ["N", 0.5, 0.3333, 0.3474], ["N", 0.6667, 0.6667, 0.3474], ["N", 0.8333, 1.0, 0.3474], ["N", 0.6667, 0.1667, 0.3474], ["N", 0.8333, 0.5, 0.3474], ["N", 0.0, 0.8333, 0.3474], ["N", 1.0, 0.3333, 0.3474], ["H", 0.3333, 1.0, 0.3265], ["H", 0.1667, 0.1667, 0.3265], ["H", 0.3333, 0.5, 0.3265], ["H", 0.5, 0.8333, 0.3265], ["H", 0.6667, 0.6667, 0.3265], ["H", 0.6667, 0.1667, 0.3265], ["H", 0.8333, 0.5, 0.3265], ["H", 0.0, 0.8333, 0.3265], ["H", 1.0, 0.3333, 0.3265], ["Ga", 0.9951, 0.5031, 0.9996], ["Ga", 0.1695, 0.8344, 0.9999], ["Ga", 0.0114, 0.0027, 0.0014], ["Ga", 0.1592, 0.3309, 0.9982], ["Ga", 0.3294, 0.6599, 0.9983], ["Ga", 0.3374, 0.1703, 1.0], ["Ga", 0.5042, 0.5, 0.9999], ["Ga", 0.6678, 0.832, 0.0087], ["Ga", 0.4998, 0.0027, 0.999], ["Ga", 0.6682, 0.3307, 0.0001], ["Ga", 0.8357, 0.6773, 0.999], ["Ga", 0.8229, 0.1455, 0.001], ["N", 0.1673, 0.6657, 0.0124], ["N", 0.3347, 0.0012, 0.0131], ["N", 0.1713, 0.1728, 0.0134], ["N", 0.3323, 0.4965, 0.0119], ["N", 0.4983, 0.8315, 0.012], ["N", 0.5031, 0.3336, 0.0131], ["N", 0.6664, 0.6651, 0.0145], ["N", 0.8402, 0.9934, 0.0153], ["N", 0.6665, 0.163, 0.0135], ["N", 0.83, 0.5053, 0.0125], ["N", 0.0041, 0.8335, 0.0137], ["N", 0.989, 0.3276, 0.0116], ["Ga", 0.1666, 0.6666, 0.0526], ["Ga", 0.3333, 0.0004, 0.0528], ["Ga", 0.1682, 0.1685, 0.053], ["Ga", 0.333, 0.4992, 0.0522], ["Ga", 0.497, 0.8331, 0.0534], ["Ga", 0.5003, 0.3329, 0.0529], ["Ga", 0.6669, 0.664, 0.0543], ["Ga", 0.8363, 0.0014, 0.0549], ["Ga", 0.6665, 0.1665, 0.0531], ["Ga", 0.8329, 0.5007, 0.0525], ["Ga", 0.0005, 0.8329, 0.0532], ["Ga", 0.9991, 0.3331, 0.0522], ["N", 0.0, 0.5, 0.066], ["N", 0.1667, 0.8333, 0.066], ["N", 0.0, 0.0, 0.066], ["N", 0.1667, 0.3333, 0.066], ["N", 0.3333, 0.6667, 0.066], ["N", 0.3333, 0.1667, 0.066], ["N", 0.5, 0.5, 0.066], ["N", 0.6667, 0.8333, 0.066], ["N", 0.5, 0.0, 0.066], ["N", 0.6667, 0.3333, 0.066], ["N", 0.8333, 0.6667, 0.066], ["N", 0.8333, 0.1667, 0.066], ["Ga", 0.0, 0.5, 0.106], ["Ga", 0.1667, 0.8333, 0.106], ["Ga", 0.0, 0.0, 0.106], ["Ga", 0.1667, 0.3333, 0.106], ["Ga", 0.3333, 0.6667, 0.106], ["Ga", 0.3333, 0.1667, 0.106], ["Ga", 0.5, 0.5, 0.106], ["Ga", 0.6667, 0.8333, 0.106], ["Ga", 0.5, 0.0, 0.106], ["Ga", 0.6667, 0.3333, 0.106], ["Ga", 0.8333, 0.6667, 0.106], ["Ga", 0.8333, 0.1667, 0.106], ["N", 0.1667, 0.6667, 0.119], ["N", 0.3333, 1.0, 0.119], ["N", 0.1667, 0.1667, 0.119], ["N", 0.3333, 0.5, 0.119], ["N", 0.5, 0.8333, 0.119], ["N", 0.5, 0.3333, 0.119], ["N", 0.6667, 0.6667, 0.119], ["N", 0.8333, 1.0, 0.119], ["N", 0.6667, 0.1667, 0.119], ["N", 0.8333, 0.5, 0.119], ["N", 0.0, 0.8333, 0.119], ["N", 1.0, 0.3333, 0.119], ["Ga", 0.1667, 0.6667, 0.1589], ["Ga", 0.3333, 1.0, 0.1589], ["Ga", 0.1667, 0.1667, 0.1589], ["Ga", 0.3333, 0.5, 0.1589], ["Ga", 0.5, 0.8333, 0.1589], ["Ga", 0.5, 0.3333, 0.1589], ["Ga", 0.6667, 0.6667, 0.1589], ["Ga", 0.8333, 1.0, 0.1589], ["Ga", 0.6667, 0.1667, 0.1589], ["Ga", 0.8333, 0.5, 0.1589], ["Ga", 0.0, 0.8333, 0.1589], ["Ga", 1.0, 0.3333, 0.1589], ["N", 0.0, 0.5, 0.172], ["N", 0.1667, 0.8333, 0.172], ["N", 0.0, 0.0, 0.172], ["N", 0.1667, 0.3333, 0.172], ["N", 0.3333, 0.6667, 0.172], ["N", 0.3333, 0.1667, 0.172], ["N", 0.5, 0.5, 0.172], ["N", 0.6667, 0.8333, 0.172], ["N", 0.5, 0.0, 0.172], ["N", 0.6667, 0.3333, 0.172], ["N", 0.8333, 0.6667, 0.172], ["N", 0.8333, 0.1667, 0.172], ["Ga", 0.0, 0.5, 0.2119], ["Ga", 0.1667, 0.8333, 0.2119], ["Ga", 0.0, 0.0, 0.2119], ["Ga", 0.1667, 0.3333, 0.2119], ["Ga", 0.3333, 0.6667, 0.2119], ["Ga", 0.3333, 0.1667, 0.2119], ["Ga", 0.5, 0.5, 0.2119], ["Ga", 0.6667, 0.8333, 0.2119], ["Ga", 0.5, 0.0, 0.2119], ["Ga", 0.6667, 0.3333, 0.2119], ["Ga", 0.8333, 0.6667, 0.2119], ["Ga", 0.8333, 0.1667, 0.2119], ["N", 0.1667, 0.6667, 0.225], ["N", 0.3333, 1.0, 0.225], ["N", 0.1667, 0.1667, 0.225], ["N", 0.3333, 0.5, 0.225], ["N", 0.5, 0.8333, 0.225], ["N", 0.5, 0.3333, 0.225], ["N", 0.6667, 0.6667, 0.225], ["N", 0.8333, 1.0, 0.225], ["N", 0.6667, 0.1667, 0.225], ["N", 0.8333, 0.5, 0.225], ["N", 0.0, 0.8333, 0.225], ["N", 1.0, 0.3333, 0.225], ["H", 0.3333, 1.0, 0.2458], ["H", 0.1667, 0.1667, 0.2458], ["H", 0.3333, 0.5, 0.2458], ["H", 0.5, 0.8333, 0.2458], ["H", 0.6667, 0.6667, 0.2458], ["H", 0.6667, 0.1667, 0.2458], ["H", 0.8333, 0.5, 0.2458], ["H", 0.0, 0.8333, 0.2458], ["H", 1.0, 0.3333, 0.2458], ["O", 0.7549, 0.5496, 0.6624], ["O", 0.9806, 0.5193, 0.9622], ["La", 0.9813, 0.9075, 0.8111], ["La", 0.6204, 0.4284, 0.6979], ["O", 0.6191, 0.914, 0.7338], ["La", 0.6257, 0.6741, 0.8731], ["O", 0.0508, 0.018, 0.9642], ["La", 0.8124, 0.5056, 0.7808], ["O", 0.437, 0.6215, 0.9044], ["O", 0.6477, 0.6997, 0.7814], ["O", 0.685, 0.0542, 0.8416], ["La", 0.2714, 0.0307, 0.6997], ["O", 0.3199, 0.7, 0.6108], ["O", 0.1852, 0.8428, 0.6684], ["O", 0.3585, 0.6856, 0.7796], ["O", 0.3396, 0.1639, 0.9618], ["O", 0.9863, 0.4894, 0.6117], ["O", 0.5389, 0.0039, 0.6076], ["O", 0.8141, 0.3833, 0.8302], ["La", 0.6371, 0.8867, 0.8069], ["O", 0.4487, 0.1112, 0.7344], ["O", 0.0084, 0.7362, 0.8321], ["O", 0.2246, 0.3275, 0.8928], ["O", 0.5011, 0.3555, 0.9112], ["O", 0.9428, 0.6235, 0.9049], ["La", 0.6533, 0.6827, 0.6376], ["O", 0.2044, 0.0174, 0.9134], ["La", 0.9544, 0.2979, 0.8108], ["La", 0.8576, 0.0261, 0.8653], ["La", 0.0674, 0.8366, 0.8773], ["O", 0.6776, 0.3188, 0.9627], ["O", 0.44, 0.4506, 0.85], ["O", 0.7421, 0.2943, 0.91], ["La", 0.7531, 0.8034, 0.7426], ["O", 0.6886, 0.852, 0.6063], ["O", 0.1386, 0.0343, 0.7366], ["O", 0.7663, 0.2681, 0.7784], ["La", 0.4079, 0.3174, 0.6319], ["La", 0.4448, 0.5157, 0.8033], ["O", 0.5095, 0.524, 0.6079], ["O", 0.2964, 0.3576, 0.77], ["La", 0.3434, 0.1799, 0.7679], ["La", 0.8774, 0.4314, 0.8759], ["O", 0.4824, 0.7258, 0.8422], ["La", 0.9813, 0.6737, 0.6388], ["Al", 0.1918, 0.0111, 0.949], ["O", 0.036, 0.5394, 0.7834], ["O", 0.4788, 0.9723, 0.7965], ["La", 0.3424, 0.4233, 0.9359], ["La", 0.1926, 0.4826, 0.7562], ["La", 0.1517, 0.6724, 0.9322], ["La", 0.8697, 0.9299, 0.9355], ["La", 0.4072, 0.8761, 0.7523], ["La", 0.5247, 0.83, 0.9377], ["La", 0.0392, 0.5804, 0.7084], ["La", 0.206, 0.5056, 0.6363], ["La", 0.7539, 0.2243, 0.7313], ["O", 0.4042, 0.2368, 0.6764], ["La", 0.4704, 0.9094, 0.8693], ["O", 0.2012, 0.3293, 0.6116], ["La", 0.4837, 0.7313, 0.692], ["O", 0.8911, 0.0606, 0.8019], ["O", 0.5366, 0.5146, 0.963], ["O", 0.8144, 0.1463, 0.6144], ["O", 0.3215, 0.1158, 0.6093], ["O", 0.1354, 0.8188, 0.6068], ["O", 0.9286, 0.7698, 0.7644], ["O", 0.1981, 0.4767, 0.819], ["O", 0.6527, 0.897, 0.895], ["O", 0.7937, 0.0661, 0.9651], ["O", 0.8612, 0.8287, 0.8938], ["Al", 0.1005, 0.8771, 0.7537], ["O", 0.5319, 0.3457, 0.7951], ["O", 0.3284, 0.657, 0.9604], ["O", 0.8247, 0.7218, 0.9627], ["O", 0.2824, 0.6376, 0.7189], ["O", 0.4163, 0.5534, 0.6609], ["O", 0.9392, 0.1406, 0.911], ["O", 0.7129, 0.2814, 0.6877], ["O", 0.0628, 0.4429, 0.908], ["O", 0.1979, 0.9379, 0.7847], ["O", 0.5076, 0.0031, 0.962], ["La", 0.1964, 0.7159, 0.8123], ["O", 0.613, 0.8986, 0.6557], ["La", 0.8948, 0.2883, 0.9448], ["La", 0.7918, 0.3195, 0.6428], ["O", 0.9915, 0.373, 0.7285], ["O", 0.6288, 0.656, 0.7096], ["O", 0.388, 0.8825, 0.9137], ["O", 0.9907, 0.2918, 0.8613], ["La", 0.502, 0.1511, 0.9285], ["Al", 0.0554, 0.2921, 0.8944], ["Al", 0.6678, 0.9783, 0.6233], ["O", 0.1337, 0.3326, 0.9613], ["O", 0.7828, 0.464, 0.7341], ["O", 0.0925, 0.0345, 0.8524], ["O", 0.8294, 0.6913, 0.6096], ["O", 0.6379, 0.3296, 0.6132], ["La", 0.7297, 0.5143, 0.9376], ["O", 0.0258, 0.5059, 0.6653], ["La", 0.334, 0.9251, 0.6296], ["O", 0.2254, 0.7233, 0.8616], ["La", 0.5919, 0.1901, 0.819], ["La", 0.2745, 0.5335, 0.8637], ["La", 0.3336, 0.2238, 0.8712], ["O", 0.1746, 0.8086, 0.7317], ["O", 0.4555, 0.1117, 0.8607], ["O", 0.1747, 0.8533, 0.9621], ["O", 0.7697, 0.8229, 0.8384]]}, "structure_after_r2scan": {"lattice_angstrom": [[9.567, 5.524, 0.0], [-9.567, 5.524, 0.0], [0.0, 0.0, 49.024]], "sites_fractional": [["Ga", 0.9965, 0.4998, 0.574], ["Ga", 0.1621, 0.829, 0.5705], ["Ga", 0.9988, 0.9998, 0.5655], ["Ga", 0.1706, 0.334, 0.5744], ["Ga", 0.3325, 0.6736, 0.5737], ["Ga", 0.3312, 0.1572, 0.5722], ["Ga", 0.4994, 0.5046, 0.5708], ["Ga", 0.6672, 0.8327, 0.5698], ["Ga", 0.5081, 0.0031, 0.5702], ["Ga", 0.6611, 0.3348, 0.5756], ["Ga", 0.8298, 0.6687, 0.573], ["Ga", 0.8334, 0.1694, 0.5756], ["N", 0.1623, 0.6629, 0.5588], ["N", 0.3349, 0.9947, 0.5586], ["N", 0.1681, 0.1667, 0.5594], ["N", 0.3307, 0.5041, 0.5597], ["N", 0.5003, 0.8328, 0.5582], ["N", 0.4946, 0.3312, 0.5599], ["N", 0.6671, 0.6678, 0.5577], ["N", 0.8345, 0.0058, 0.5589], ["N", 0.6722, 0.1746, 0.5597], ["N", 0.8293, 0.5003, 0.5605], ["N", 0.9973, 0.833, 0.558], ["N", 0.0009, 0.3321, 0.5614], ["Ga", 0.1661, 0.665, 0.5196], ["Ga", 0.3338, 0.9993, 0.5191], ["Ga", 0.1689, 0.1691, 0.519], ["Ga", 0.3327, 0.5012, 0.52], ["Ga", 0.4987, 0.8323, 0.519], ["Ga", 0.5004, 0.3332, 0.52], ["Ga", 0.6671, 0.6664, 0.5187], ["Ga", 0.8321, 0.0017, 0.5187], ["Ga", 0.6685, 0.1692, 0.52], ["Ga", 0.8325, 0.4994, 0.5205], ["Ga", 0.9992, 0.8314, 0.5183], ["Ga", 1.0, 0.3331, 0.5208], ["N", 0.0, 0.5, 0.5063], ["N", 0.1667, 0.8333, 0.5063], ["N", 0.0, 0.0, 0.5063], ["N", 0.1667, 0.3333, 0.5063], ["N", 0.3333, 0.6667, 0.5063], ["N", 0.3333, 0.1667, 0.5063], ["N", 0.5, 0.5, 0.5063], ["N", 0.6667, 0.8333, 0.5063], ["N", 0.5, 0.0, 0.5063], ["N", 0.6667, 0.3333, 0.5063], ["N", 0.8333, 0.6667, 0.5063], ["N", 0.8333, 0.1667, 0.5063], ["Ga", 0.0, 0.5, 0.4664], ["Ga", 0.1667, 0.8333, 0.4664], ["Ga", 0.0, 0.0, 0.4664], ["Ga", 0.1667, 0.3333, 0.4664], ["Ga", 0.3333, 0.6667, 0.4664], ["Ga", 0.3333, 0.1667, 0.4664], ["Ga", 0.5, 0.5, 0.4664], ["Ga", 0.6667, 0.8333, 0.4664], ["Ga", 0.5, 0.0, 0.4664], ["Ga", 0.6667, 0.3333, 0.4664], ["Ga", 0.8333, 0.6667, 0.4664], ["Ga", 0.8333, 0.1667, 0.4664], ["N", 0.1667, 0.6667, 0.4533], ["N", 0.3333, 1.0, 0.4533], ["N", 0.1667, 0.1667, 0.4533], ["N", 0.3333, 0.5, 0.4533], ["N", 0.5, 0.8333, 0.4533], ["N", 0.5, 0.3333, 0.4533], ["N", 0.6667, 0.6667, 0.4533], ["N", 0.8333, 1.0, 0.4533], ["N", 0.6667, 0.1667, 0.4533], ["N", 0.8333, 0.5, 0.4533], ["N", 0.0, 0.8333, 0.4533], ["N", 1.0, 0.3333, 0.4533], ["Ga", 0.1667, 0.6667, 0.4134], ["Ga", 0.3333, 1.0, 0.4134], ["Ga", 0.1667, 0.1667, 0.4134], ["Ga", 0.3333, 0.5, 0.4134], ["Ga", 0.5, 0.8333, 0.4134], ["Ga", 0.5, 0.3333, 0.4134], ["Ga", 0.6667, 0.6667, 0.4134], ["Ga", 0.8333, 1.0, 0.4134], ["Ga", 0.6667, 0.1667, 0.4134], ["Ga", 0.8333, 0.5, 0.4134], ["Ga", 0.0, 0.8333, 0.4134], ["Ga", 1.0, 0.3333, 0.4134], ["N", 0.0, 0.5, 0.4003], ["N", 0.1667, 0.8333, 0.4003], ["N", 0.0, 0.0, 0.4003], ["N", 0.1667, 0.3333, 0.4003], ["N", 0.3333, 0.6667, 0.4003], ["N", 0.3333, 0.1667, 0.4003], ["N", 0.5, 0.5, 0.4003], ["N", 0.6667, 0.8333, 0.4003], ["N", 0.5, 0.0, 0.4003], ["N", 0.6667, 0.3333, 0.4003], ["N", 0.8333, 0.6667, 0.4003], ["N", 0.8333, 0.1667, 0.4003], ["Ga", 0.0, 0.5, 0.3604], ["Ga", 0.1667, 0.8333, 0.3604], ["Ga", 0.0, 0.0, 0.3604], ["Ga", 0.1667, 0.3333, 0.3604], ["Ga", 0.3333, 0.6667, 0.3604], ["Ga", 0.3333, 0.1667, 0.3604], ["Ga", 0.5, 0.5, 0.3604], ["Ga", 0.6667, 0.8333, 0.3604], ["Ga", 0.5, 0.0, 0.3604], ["Ga", 0.6667, 0.3333, 0.3604], ["Ga", 0.8333, 0.6667, 0.3604], ["Ga", 0.8333, 0.1667, 0.3604], ["N", 0.1667, 0.6667, 0.3474], ["N", 0.3333, 1.0, 0.3474], ["N", 0.1667, 0.1667, 0.3474], ["N", 0.3333, 0.5, 0.3474], ["N", 0.5, 0.8333, 0.3474], ["N", 0.5, 0.3333, 0.3474], ["N", 0.6667, 0.6667, 0.3474], ["N", 0.8333, 1.0, 0.3474], ["N", 0.6667, 0.1667, 0.3474], ["N", 0.8333, 0.5, 0.3474], ["N", 0.0, 0.8333, 0.3474], ["N", 1.0, 0.3333, 0.3474], ["H", 0.3333, 1.0, 0.3265], ["H", 0.1667, 0.1667, 0.3265], ["H", 0.3333, 0.5, 0.3265], ["H", 0.5, 0.8333, 0.3265], ["H", 0.6667, 0.6667, 0.3265], ["H", 0.6667, 0.1667, 0.3265], ["H", 0.8333, 0.5, 0.3265], ["H", 0.0, 0.8333, 0.3265], ["H", 1.0, 0.3333, 0.3265], ["Ga", 0.9976, 0.504, 0.9993], ["Ga", 0.1692, 0.8327, 0.0002], ["Ga", 0.0099, 0.0014, 0.0026], ["Ga", 0.1593, 0.3305, 0.9978], ["Ga", 0.3309, 0.6616, 0.998], ["Ga", 0.3349, 0.1686, 0.9988], ["Ga", 0.5035, 0.5013, 0.9993], ["Ga", 0.6695, 0.8322, 0.0075], ["Ga", 0.5014, 0.0066, 0.9991], ["Ga", 0.6696, 0.3339, 0.9989], ["Ga", 0.836, 0.6778, 0.9995], ["Ga", 0.8237, 0.1455, 0.0008], ["N", 0.1688, 0.6656, 0.0127], ["N", 0.3345, 0.0019, 0.013], ["N", 0.1722, 0.1733, 0.0135], ["N", 0.3319, 0.4973, 0.0119], ["N", 0.5003, 0.8341, 0.0117], ["N", 0.502, 0.3328, 0.0122], ["N", 0.6659, 0.6649, 0.0147], ["N", 0.8397, 0.994, 0.0156], ["N", 0.669, 0.1669, 0.0134], ["N", 0.8319, 0.5062, 0.0124], ["N", 0.0048, 0.8329, 0.0144], ["N", 0.9896, 0.3276, 0.0115], ["Ga", 0.1668, 0.6665, 0.0525], ["Ga", 0.3332, 0.0007, 0.0526], ["Ga", 0.1689, 0.1691, 0.0528], ["Ga", 0.3328, 0.4992, 0.0519], ["Ga", 0.4975, 0.8333, 0.0529], ["Ga", 0.5001, 0.3327, 0.0522], ["Ga", 0.6666, 0.6643, 0.0541], ["Ga", 0.8358, 0.0011, 0.0548], ["Ga", 0.6669, 0.1674, 0.0528], ["Ga", 0.833, 0.5007, 0.0522], ["Ga", 0.0005, 0.8326, 0.0534], ["Ga", 0.999, 0.333, 0.0519], ["N", 0.0, 0.5, 0.066], ["N", 0.1667, 0.8333, 0.066], ["N", 0.0, 0.0, 0.066], ["N", 0.1667, 0.3333, 0.066], ["N", 0.3333, 0.6667, 0.066], ["N", 0.3333, 0.1667, 0.066], ["N", 0.5, 0.5, 0.066], ["N", 0.6667, 0.8333, 0.066], ["N", 0.5, 0.0, 0.066], ["N", 0.6667, 0.3333, 0.066], ["N", 0.8333, 0.6667, 0.066], ["N", 0.8333, 0.1667, 0.066], ["Ga", 0.0, 0.5, 0.106], ["Ga", 0.1667, 0.8333, 0.106], ["Ga", 0.0, 0.0, 0.106], ["Ga", 0.1667, 0.3333, 0.106], ["Ga", 0.3333, 0.6667, 0.106], ["Ga", 0.3333, 0.1667, 0.106], ["Ga", 0.5, 0.5, 0.106], ["Ga", 0.6667, 0.8333, 0.106], ["Ga", 0.5, 0.0, 0.106], ["Ga", 0.6667, 0.3333, 0.106], ["Ga", 0.8333, 0.6667, 0.106], ["Ga", 0.8333, 0.1667, 0.106], ["N", 0.1667, 0.6667, 0.119], ["N", 0.3333, 1.0, 0.119], ["N", 0.1667, 0.1667, 0.119], ["N", 0.3333, 0.5, 0.119], ["N", 0.5, 0.8333, 0.119], ["N", 0.5, 0.3333, 0.119], ["N", 0.6667, 0.6667, 0.119], ["N", 0.8333, 1.0, 0.119], ["N", 0.6667, 0.1667, 0.119], ["N", 0.8333, 0.5, 0.119], ["N", 0.0, 0.8333, 0.119], ["N", 1.0, 0.3333, 0.119], ["Ga", 0.1667, 0.6667, 0.1589], ["Ga", 0.3333, 1.0, 0.1589], ["Ga", 0.1667, 0.1667, 0.1589], ["Ga", 0.3333, 0.5, 0.1589], ["Ga", 0.5, 0.8333, 0.1589], ["Ga", 0.5, 0.3333, 0.1589], ["Ga", 0.6667, 0.6667, 0.1589], ["Ga", 0.8333, 1.0, 0.1589], ["Ga", 0.6667, 0.1667, 0.1589], ["Ga", 0.8333, 0.5, 0.1589], ["Ga", 0.0, 0.8333, 0.1589], ["Ga", 1.0, 0.3333, 0.1589], ["N", 0.0, 0.5, 0.172], ["N", 0.1667, 0.8333, 0.172], ["N", 0.0, 0.0, 0.172], ["N", 0.1667, 0.3333, 0.172], ["N", 0.3333, 0.6667, 0.172], ["N", 0.3333, 0.1667, 0.172], ["N", 0.5, 0.5, 0.172], ["N", 0.6667, 0.8333, 0.172], ["N", 0.5, 0.0, 0.172], ["N", 0.6667, 0.3333, 0.172], ["N", 0.8333, 0.6667, 0.172], ["N", 0.8333, 0.1667, 0.172], ["Ga", 0.0, 0.5, 0.2119], ["Ga", 0.1667, 0.8333, 0.2119], ["Ga", 0.0, 0.0, 0.2119], ["Ga", 0.1667, 0.3333, 0.2119], ["Ga", 0.3333, 0.6667, 0.2119], ["Ga", 0.3333, 0.1667, 0.2119], ["Ga", 0.5, 0.5, 0.2119], ["Ga", 0.6667, 0.8333, 0.2119], ["Ga", 0.5, 0.0, 0.2119], ["Ga", 0.6667, 0.3333, 0.2119], ["Ga", 0.8333, 0.6667, 0.2119], ["Ga", 0.8333, 0.1667, 0.2119], ["N", 0.1667, 0.6667, 0.225], ["N", 0.3333, 1.0, 0.225], ["N", 0.1667, 0.1667, 0.225], ["N", 0.3333, 0.5, 0.225], ["N", 0.5, 0.8333, 0.225], ["N", 0.5, 0.3333, 0.225], ["N", 0.6667, 0.6667, 0.225], ["N", 0.8333, 1.0, 0.225], ["N", 0.6667, 0.1667, 0.225], ["N", 0.8333, 0.5, 0.225], ["N", 0.0, 0.8333, 0.225], ["N", 1.0, 0.3333, 0.225], ["H", 0.3333, 1.0, 0.2458], ["H", 0.1667, 0.1667, 0.2458], ["H", 0.3333, 0.5, 0.2458], ["H", 0.5, 0.8333, 0.2458], ["H", 0.6667, 0.6667, 0.2458], ["H", 0.6667, 0.1667, 0.2458], ["H", 0.8333, 0.5, 0.2458], ["H", 0.0, 0.8333, 0.2458], ["H", 1.0, 0.3333, 0.2458], ["O", 0.7514, 0.5562, 0.6623], ["O", 0.9918, 0.5209, 0.962], ["La", 0.943, 0.8897, 0.8104], ["La", 0.6127, 0.4303, 0.6981], ["O", 0.6091, 0.9215, 0.7328], ["La", 0.5932, 0.6613, 0.8754], ["O", 0.0467, 0.0131, 0.9662], ["La", 0.8017, 0.5078, 0.7813], ["O", 0.3982, 0.6304, 0.9029], ["O", 0.6468, 0.7095, 0.7837], ["O", 0.6581, 0.0511, 0.8421], ["La", 0.2473, 0.0371, 0.6999], ["O", 0.3213, 0.7009, 0.6107], ["O", 0.1771, 0.8553, 0.6676], ["O", 0.3569, 0.6986, 0.7793], ["O", 0.3284, 0.1539, 0.9602], ["O", 0.9873, 0.4937, 0.6115], ["O", 0.5364, 0.006, 0.6074], ["O", 0.8069, 0.383, 0.8298], ["La", 0.6048, 0.8809, 0.8067], ["O", 0.4274, 0.1149, 0.7331], ["O", 0.9787, 0.7207, 0.8294], ["O", 0.2177, 0.3195, 0.8935], ["O", 0.5207, 0.3945, 0.9102], ["O", 0.9432, 0.6101, 0.9044], ["La", 0.6505, 0.6852, 0.6379], ["O", 0.1235, 0.9685, 0.9152], ["La", 0.9418, 0.2953, 0.8091], ["La", 0.8293, 0.0264, 0.8643], ["La", 0.023, 0.8104, 0.8762], ["O", 0.6827, 0.332, 0.9614], ["O", 0.4097, 0.4409, 0.8485], ["O", 0.7331, 0.2734, 0.9087], ["La", 0.7412, 0.8093, 0.7434], ["O", 0.6875, 0.8561, 0.6064], ["O", 0.1165, 0.0347, 0.7379], ["O", 0.757, 0.2693, 0.7781], ["La", 0.4045, 0.3216, 0.6322], ["La", 0.4372, 0.5145, 0.8031], ["O", 0.5113, 0.5267, 0.6076], ["O", 0.2945, 0.3622, 0.7685], ["La", 0.3304, 0.177, 0.7687], ["La", 0.8659, 0.4189, 0.8757], ["O", 0.4531, 0.7235, 0.8409], ["La", 0.9807, 0.6797, 0.6392], ["Al", 0.1772, 0.9954, 0.9496], ["O", 0.0294, 0.5496, 0.7814], ["O", 0.4677, 0.9871, 0.7942], ["La", 0.3394, 0.4408, 0.935], ["La", 0.1893, 0.4901, 0.7568], ["La", 0.1547, 0.6714, 0.9303], ["La", 0.8796, 0.9337, 0.9345], ["La", 0.3911, 0.8803, 0.7504], ["La", 0.5272, 0.8521, 0.9382], ["La", 0.0263, 0.5798, 0.7095], ["La", 0.203, 0.5092, 0.6366], ["La", 0.7457, 0.2259, 0.7315], ["O", 0.396, 0.24, 0.676], ["La", 0.4444, 0.9053, 0.8703], ["O", 0.1982, 0.3326, 0.6115], ["La", 0.4789, 0.7357, 0.692], ["O", 0.8636, 0.053, 0.8034], ["O", 0.5314, 0.523, 0.9627], ["O", 0.8127, 0.1486, 0.6142], ["O", 0.3207, 0.1214, 0.6091], ["O", 0.1405, 0.8232, 0.6072], ["O", 0.9109, 0.7641, 0.7632], ["O", 0.1827, 0.4713, 0.8156], ["O", 0.6381, 0.8947, 0.8945], ["O", 0.7933, 0.066, 0.9651], ["O", 0.8005, 0.754, 0.9015], ["Al", 0.0831, 0.8763, 0.7536], ["O", 0.5221, 0.3486, 0.7953], ["O", 0.3343, 0.664, 0.9602], ["O", 0.8238, 0.7286, 0.9642], ["O", 0.2775, 0.6484, 0.719], ["O", 0.4139, 0.5556, 0.6606], ["O", 0.9263, 0.135, 0.9095], ["O", 0.7086, 0.2852, 0.687], ["O", 0.0577, 0.4357, 0.9078], ["O", 0.1778, 0.9291, 0.7847], ["O", 0.5148, 0.0229, 0.9623], ["La", 0.1799, 0.721, 0.8114], ["O", 0.607, 0.9045, 0.6556], ["La", 0.8886, 0.2901, 0.9445], ["La", 0.7925, 0.3244, 0.6431], ["O", 0.9858, 0.3744, 0.7289], ["O", 0.6248, 0.6626, 0.7092], ["O", 0.3862, 0.907, 0.9148], ["O", 0.9886, 0.291, 0.8606], ["La", 0.5077, 0.1744, 0.9285], ["Al", 0.0493, 0.2854, 0.8942], ["Al", 0.6651, 0.9814, 0.6233], ["O", 0.1353, 0.3329, 0.9611], ["O", 0.7696, 0.4617, 0.7339], ["O", 0.0681, 0.0235, 0.8515], ["O", 0.8312, 0.6992, 0.6095], ["O", 0.6384, 0.331, 0.6129], ["La", 0.7353, 0.5415, 0.9349], ["O", 0.0229, 0.5123, 0.6654], ["La", 0.336, 0.9353, 0.6308], ["O", 0.1975, 0.7214, 0.8624], ["La", 0.5803, 0.1934, 0.8195], ["La", 0.2481, 0.5283, 0.8617], ["La", 0.2978, 0.2106, 0.866], ["O", 0.1573, 0.8135, 0.7302], ["O", 0.4333, 0.1119, 0.8603], ["O", 0.1735, 0.8452, 0.9627], ["O", 0.752, 0.8143, 0.8422]]}, "definitions": "The barrier for holes is the channel's valence edge less the insulator's, and that for electrons is the insulator's conduction edge less the channel's. By our own rule, the glass's valence edge passes over one filled level for every 20 anions, which in oxides usually puts it 0.2 to 0.7 eV under the highest, and with nitrogen can put it further. Its conduction edge passes over up to as many empty levels that are spread over fewer than ten atoms.", "run_times": ["r²SCAN and HSE06 on the channel's crystal (4 atoms): 11 s on 16 vCPUs (Intel Xeon).", "melt, quench and vibrations of the glass with PET-MAD, 6 runs (95 atoms): 807 to 944 s each on 4 vCPUs (Intel Xeon).", "r²SCAN relaxation of the glass in the DFT code, 6 runs (95 atoms): 131 to 1,472 s each on 16 vCPUs (AMD EPYC, Intel Xeon).", "levels of the glass in the DFT code, once with HSE06 and twice with dielectric-dependent PBE0, 6 runs (95 atoms): 270 to 1,296 s each on 16 vCPUs (AMD EPYC, Intel Xeon).", "melt and quench of the insulator on the channel with PET-MAD, 10 runs (277 atoms): 631 to 1,499 s each on 16 vCPUs (AMD EPYC, Intel Xeon).", "r²SCAN relaxation of the stack in the DFT code, 10 runs (367 atoms): 389 to 1,281 s each on 16 vCPUs (AMD EPYC, Intel Xeon)."]}